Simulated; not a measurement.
{"material": "amorphous Ge₄₅Te₅₅", "nominal_atomic_percent": {"Ge": 45.0, "Te": 55.0}, "how_its_cells_were_made": "A learned potential (a NEP) cooled 6 melts of about 100 atoms (starting temperature 1200 K) at 0.7 to 6.3 K/ps, under 0.3 GPa, and another, PET-MAD, annealed them. VASP, in r²SCAN+rVV10 without spin, then relaxed each glass's atoms and volume at 0 K. The melts were cooled under a load, which was chosen to bring six trial glasses near their measured densities. So fast a quench leaves more disorder than a real glass has, and the composition may really crystallise or unmix.", "cell": "Number 6 of 6. One cell's values scatter about the glass's.", "atoms_in_the_cell": {"Ge": 45, "Te": 55}, "structure": {"method": "A learned potential's quench, last relaxed in r²SCAN+rVV10 by our DFT code.", "cubic_cell_side_angstrom": 14.579, "positions_angstrom": {"Ge": [[3.59, 10.17, 8.89], [6.18, 4.4, 0.38], [11.28, 7.3, 8.41], [0.17, 13.89, 12.44], [6.3, 4.88, 7.17], [8.16, 4.57, 3.7], [6.6, 1.43, 12.09], [12.78, 14.32, 1.71], [4.59, 7.72, 13.24], [3.66, 12.29, 5.79], [11.28, 6.35, 1.83], [10.69, 5.17, 12.73], [9.12, 12.83, 6.4], [0.17, 11.62, 9.76], [4.19, 1.31, 8.92], [13.59, 3.33, 6.21], [7.55, 12.62, 2.67], [11.65, 13.77, 10.4], [5.02, 12.62, 2.43], [13.11, 5.55, 9.34], [2.18, 9.25, 3.35], [11.35, 9.82, 8.74], [11.24, 1.16, 13.37], [13.46, 9.24, 1.19], [6.53, 1.41, 5.32], [10.88, 2.81, 2.79], [6.53, 12.81, 10.01], [2.87, 0.75, 0.9], [0.33, 8.96, 6.61], [8.31, 7.59, 0.02], [4.42, 5.03, 3.74], [2.65, 4.66, 8.12], [2.09, 6.46, 0.66], [8.6, 12.26, 0.35], [5.42, 10.59, 5.41], [7.93, 8.02, 11.09], [11.55, 9.98, 4.73], [7.11, 10.51, 11.49], [11.61, 2.24, 10.87], [4.25, 4.37, 11.28], [11.21, 10.7, 0.73], [8.17, 8.59, 6.88], [0.47, 5.75, 2.7], [8.79, 0.99, 8.73], [0.38, 1.46, 3.91]], "Te": [[8.52, 0.11, 3.96], [11.44, 12.2, 2.96], [13.1, 4.21, 12.12], [1.61, 9.26, 0.76], [1.78, 3.33, 2.58], [8.63, 14.13, 11.07], [1.35, 11.12, 5.04], [4.75, 6.61, 1.3], [6.59, 6.07, 12.32], [12.73, 2.35, 0.75], [2.32, 6.42, 12.56], [12.36, 1.19, 4.42], [0.76, 13.88, 2.4], [4.58, 14.36, 11.2], [10.57, 7.61, 5.87], [6.16, 2.94, 2.73], [4.42, 2.76, 13.76], [4.09, 3.51, 6.18], [4.5, 9.84, 11.37], [6.81, 14.32, 14.52], [3.99, 14.35, 4.21], [1.33, 1.4, 13.37], [12.48, 13.23, 13.73], [9.63, 4.76, 0.53], [4.73, 9.95, 2.94], [2.32, 6.92, 4.58], [1.44, 11.67, 12.17], [13.61, 8.55, 3.76], [11.14, 14.31, 7.82], [8.92, 10.78, 8.48], [0.39, 5.67, 7.19], [8.67, 6.65, 8.88], [10.21, 7.88, 12.51], [6.98, 10.1, 14.23], [2.12, 2.92, 10.01], [6.53, 6.57, 4.75], [7.92, 10.73, 4.62], [4.11, 6.41, 9.3], [9.86, 8.58, 2.15], [13.17, 6.85, 0.09], [1.24, 9.0, 9.23], [9.25, 3.65, 11.27], [11.77, 3.53, 8.18], [8.41, 3.31, 6.11], [9.33, 0.92, 0.6], [6.23, 2.94, 9.58], [14.21, 0.07, 10.01], [12.88, 10.97, 6.92], [6.81, 14.0, 7.43], [3.12, 12.74, 8.28], [4.92, 8.67, 7.11], [0.96, 1.35, 6.45], [3.94, 12.83, 0.07], [12.25, 4.93, 3.86], [12.3, 10.89, 10.91]]}}, "density": {"method": "The volume that VASP's r²SCAN+rVV10 gave after the learned potential's quench.", "known_error": "It was about 4% under the measured density in 32 chalcogenide glasses and films.", "g_per_cm3": 5.51}, "thermal_conductivity": {"method": "Calculated by the harmonic theory of Allen and Feldman, in r²SCAN+rVV10 without spin, by our plane-wave PAW DFT code. That relaxed the cell's atoms again at its volume, to 0.003 eV/Å, and found its force constants by perturbation theory, at 300 eV and Γ. They were interpolated to 4×4×4 wavevectors. The long-ranged forces of the Born charges are left out in this cell, where the filled and empty levels at that k-point, which may be a defect's, lie within 0.5 eV, and the levels there are smeared by 0.05 eV. A mode's diffusivity sums its couplings to the others by the heat flux, and we gave that sum's delta function a Gaussian's standard deviation of 0.31 meV, which is four spacings of the lower half of the modes. The modes have Bose–Einstein statistics, and the structure is frozen at every temperature. Anharmonicity, the long free paths of sound waves, any electrons' heat and a film's interfaces are left out.", "known_error": "It usually reads low, and it failed its check on changes. For about 35 chalcogenide glasses and films at room temperature, it gave a median of about 0.75 of the measured value, and 0.6 to 1.15 for eight in ten. Most bulk selenides read about 0.7, as did Ge₂Sb₂Te₅, the best-measured film, while one laboratory's films and two Te-rich glasses mostly read high. It followed the changes among bulk Ge–Ga–Se glasses, but among like tellurides it did worse than assuming none. Other temperatures are unchecked, and many such glasses soften or crystallise below 600 K.", "cautions": ["Some of these results are doubtful; see the notes after them."], "at_300_k_w_per_m_k": 0.183, "along_x_y_and_z_at_300_k_w_per_m_k": [0.165, 0.172, 0.21], "by_temperature_w_per_m_k": {"100 K": 0.17, "150 K": 0.177, "200 K": 0.18, "250 K": 0.182, "300 K": 0.183, "400 K": 0.183, "500 K": 0.184, "600 K": 0.184}, "notes_on_the_results": {"cautions": ["In this cell, some interpolated modes away from Γ are imaginary, and are left out.", "In this cell, halving or doubling the Gaussian changes the value at 100 K by 11%."]}}, "notes_on_the_results": {"remarks": ["4 of the 6 melts showed Bragg peaks at first, and ended amorphous only when cooled again, faster."]}, "run_times": ["r²SCAN+rVV10 relaxation, perturbation theory and Allen–Feldman sums in our DFT code (100 atoms): 1,149 s on 16 vCPUs (AMD EPYC)."]}